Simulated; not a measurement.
{"formula": "Na2MnGaF7", "space_group": "P3_121", "property": "refractive index and optical absorption", "method": {"name": "r²SCAN+U by independent particles, moved to HSE06's gap, without excitons, local fields, phonons or spin–orbit coupling", "program": "dft", "known_error": "We have no test on magnets, and in our tests on 54 other crystals with direct gaps over 1.2 eV, it missed the refractive index measured below the gap by 3% on average."}, "notes": ["In a magnet one shift for all transitions is crude, and those within an ion's own shell, which colour many such crystals, are missing.", "The onsets share the error of HSE06's gap. We have no test on such salts of divalent manganese, and in our tests on ten ionic halides without moments, to which it gave 4 to 6 eV, HSE06 was 1.1 to 2.6 eV narrower than the measured band gap.", "The remaining notes are on the crystal's structure and ground state.", "In our tests on five chlorides and bromides, the gap in r²SCAN with a U was up to 1.5 eV too narrow. We have tested no fluoride, whose gap may be several eV too narrow.", "r²SCAN+U can choose the wrong magnetic order, or give one to a crystal that really has none."], "caution": "The crystal's structure or ground state is in some doubt; see the notes after the results.", "structure": {"cell": {"a": 7.363, "c": 18.105}, "sites": [["Na", "3a", 0.1616, 0, "1/3"], ["Na", "3b", 0.137, 0, "5/6"], ["Na", "6c", 0.1026, 0.4943, 0.8354], ["Mn", "6c", 0.166, 0.5066, 0.3262], ["Ga", "3a", 0.6687, 0, "1/3"], ["Ga", "3b", 0.6849, 0, "5/6"], ["F", "6c", 0.0422, 0.6183, 0.9536], ["F", "6c", 0.0501, 0.2354, 0.0303], ["F", "6c", 0.0556, 0.205, 0.5501], ["F", "6c", 0.087, 0.7106, 0.5661], ["F", "6c", 0.1498, 0.5692, 0.2145], ["F", "6c", 0.1872, 0.5738, 0.6934], ["F", "6c", 0.2015, 0.4199, 0.4319]], "relaxed_in": "r²SCAN+U (U = 1.7 eV on Mn)", "starting_structure": "a measured one from the Crystallography Open Database"}, "values": {"refractive_index_at_long_wavelengths": 1.41, "electronic_permittivity": 1.99, "refractive_index_at_589_nm": 1.42, "birefringence_at_long_wavelengths": 0.003, "birefringence_at_589_nm": 0.003, "abbe_number": 79, "onset_of_direct_absorption_at_1_per_μm_eV": 5.84, "onset_above_band_gap_eV": 1.21, "onset_of_direct_absorption_at_10_per_μm_eV": 8.48, "direct_absorption_at_589_nm_per_μm": 0, "efficiency_of_an_ideal_solar_cell_0.5_μm_thick_by_direct_absorption_percent": 0.0}, "ground_state": {"method": "r²SCAN+U", "program": "dft", "energy_above_hull_meV_per_atom": 15, "magnetic_order": "antiferromagnetic"}, "notes_on_the_results": {"notes": ["Every transition is moved up by 1.11 eV, which makes the least direct gap 4.65 eV, as in HSE06. That is also its band gap, to within 0.02 eV.", "The transition across r²SCAN+U's least direct gap, at Γ, is forbidden or nearly so: its Kane energy 2|p|²/m is under 0.01 eV. No transition at that point up to 3.0 eV higher has a mean Kane energy of 1 eV.", "Direct absorption that is under 1 per μm, but can still matter in a thick piece, begins at the least direct gap of 4.65 eV.", "Some polarisation reaches 1 per μm at 5.69 eV, and at 5.94 eV all of them do, a spread of 0.25 eV. By axis, it is first reached at 5.93 eV across c and 5.69 eV along c.", "Up to 12 eV, the mean ε₂, smoothed by 0.1 eV, has peaks of 0.22 at 6.8 eV and 1.3 at 11.4 eV.", "The remaining notes are on the crystal's structure and ground state.", "In rougher runs, whose k-points may differ, another magnetic order lies only 1.6 meV per Mn above the one that is given, and has a gap in r²SCAN+U that is about 0.4 eV narrower."]}, "run_times": {"this_property": ["HSE06 single point with band energies (66 atoms, 9 k-points, bands at 2 k-points, spin-polarised): 5.8 min on 32 vCPUs (Intel Xeon).", "r²SCAN+U single point with independent-particle optics (66 atoms, 50 k-points, 501 bands, k·p interpolation between the k-points, spin-polarised): 7.7 min on 16 vCPUs (AMD EPYC).", "r²SCAN+U single point with independent-particle optics (66 atoms, 50 k-points, 1 k-point for the optics, 139 empty bands, spin-polarised): 8.7 min on 16 vCPUs (AMD EPYC).", "Together these used 7.5 vCPU-hours."]}}